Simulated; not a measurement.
{"series": "Core levels after a step on bare TiN(100): a precursor of Si dissociates at its bond to NMe₂", "what_changes": "the rest of the precursor", "about": "These values are gathered from the members' own records, and the series may have further members that aren't given here. A pair of members is compared in the methods that have both. The methods disagree on it if two put it in opposite orders, each by more than any stated margin, and it's otherwise too close to tell if one is within that margin. Signs are counted likewise. A percentage is null where the mean size is within the margin. Agreement between methods doesn't show that they're right.", "quantities": [{"quantity": "Si 2p3/2 binding energy from the Fermi level, in eV", "methods_and_checks": ["Plane-wave PAW DFT in VASP 6.6.1, as the difference of total energies with and without a core hole, corrected on a surface for the hole's periodic images. Each functional takes the same structure, which r²SCAN+rVV10 in our DFT code relaxed, mostly from a learned potential's proposal. Each element's binding energies are tied to one measured line, so the functionals' agreement on their size shows little, and it's their changes between members that test them. The runs have a frozen core, and on our test molecules r²SCAN's 2p shifts of Al, Si, P and S were on average 6 to 7% larger than all-electron PySCF's, by up to 0.6 eV, and some metals' were off by as large a share or more. A small shift whose initial- and final-state parts nearly cancel can be off by a larger one. A member with unlike atoms of an element gives the sort that its note names. Unless the quantity names an element, that atom can be of another element from one member to the next, as the one that binds comes first. Outside metals each face has its own zero, its vacuum level, so a change of binding energy between faces includes that of their potentials, and spectra wouldn't show it as it stands. Members can differ in their site and coverage, and their own records have the known errors."], "members": [{"member": "SiH(NMe₂)₃", "note": "2p3/2 of Si in C4H13N2Si, bonded to H and 2 N, and to Ti of the surface; its own record has a doubt; its sort is unchecked against measurements. With a hole in every cell the work function is under 2 eV, so the species probably draws too many electrons.", "r²SCAN": 100.27, "RPBE": 100.24, "PBEsol": 100.22}, {"member": "SiMe₂(NMe₂)₂", "note": "2p3/2 of Si in C4H12NSi, bonded to N and 2 C, and to Ti of the surface; its own record has a doubt; its sort is unchecked against measurements. With a hole in every cell the work function is under 2 eV, so the species probably draws too many electrons.", "r²SCAN": 100.08, "RPBE": 100.05, "PBEsol": 100.06}, {"member": "SiMe₃(NMe₂)", "note": "2p3/2 of Si in C3H9Si, bonded to 3 C, and to N of the surface; its own record has a doubt; its sort is unchecked against measurements. With a hole in every cell the work function is under 2 eV, so the species probably draws too many electrons.", "r²SCAN": 101.69, "RPBE": 101.56, "PBEsol": 101.51}], "agreement": {"margin": 0.1, "all methods": {"on_each_member's_sign": {"agree": 3, "disagree": 0}, "on_each_pair's_order": {"agree": 3, "disagree": 0}}, "RPBE against r²SCAN": {"on_each_member's_sign": {"agree": 3, "disagree": 0}, "on_each_pair's_order": {"agree": 3, "disagree": 0}, "mean_difference": -0.0633, "mean_absolute_difference_as_percent_of_the_mean_size": 0.1, "mean_absolute_difference_in_changes_between_members_as_percent_of_their_mean_size": 6.2}, "PBEsol against r²SCAN": {"on_each_member's_sign": {"agree": 3, "disagree": 0}, "on_each_pair's_order": {"agree": 3, "disagree": 0}, "mean_difference": -0.0833, "mean_absolute_difference_as_percent_of_the_mean_size": 0.1, "mean_absolute_difference_in_changes_between_members_as_percent_of_their_mean_size": 9.9}}}, {"quantity": "N 1s binding energy from the Fermi level, in eV", "methods_and_checks": ["Plane-wave PAW DFT in VASP 6.6.1, as the difference of total energies with and without a core hole, corrected on a surface for the hole's periodic images. Each functional takes the same structure, which r²SCAN+rVV10 in our DFT code relaxed, mostly from a learned potential's proposal. Each element's binding energies are tied to one measured line, so the functionals' agreement on their size shows little, and it's their changes between members that test them. The runs have a frozen core, and on our test molecules r²SCAN's 2p shifts of Al, Si, P and S were on average 6 to 7% larger than all-electron PySCF's, by up to 0.6 eV, and some metals' were off by as large a share or more. A small shift whose initial- and final-state parts nearly cancel can be off by a larger one. A member with unlike atoms of an element gives the sort that its note names. Unless the quantity names an element, that atom can be of another element from one member to the next, as the one that binds comes first. Outside metals each face has its own zero, its vacuum level, so a change of binding energy between faces includes that of their potentials, and spectra wouldn't show it as it stands. Members can differ in their site and coverage, and their own records have the known errors."], "members": [{"member": "SiH(NMe₂)₃", "note": "1s of N in C2H6N, bonded to 2 C, and to Ti of the surface; its own record has a doubt; its sort is unchecked against measurements", "r²SCAN": 397.81, "RPBE": 397.77, "PBEsol": 397.88}, {"member": "SiMe₂(NMe₂)₂", "note": "1s of N in C2H6N, bonded to 2 C, and to Ti of the surface; its own record has a doubt; its sort is unchecked against measurements", "r²SCAN": 397.85, "RPBE": 397.81, "PBEsol": 397.92}, {"member": "SiMe₃(NMe₂)", "note": "1s of N in C2H6N, bonded to 2 C, and to Ti of the surface; its own record has a doubt; its sort is unchecked against measurements. With a hole in every cell the work function is under 2 eV, so the species probably draws too many electrons.", "r²SCAN": 397.98, "RPBE": 397.94, "PBEsol": 398.05}], "agreement": {"margin": 0.1, "all methods": {"on_each_member's_sign": {"agree": 3, "disagree": 0}, "on_each_pair's_order": {"agree": 2, "disagree": 0, "too_close_to_tell": 1}}, "RPBE against r²SCAN": {"on_each_member's_sign": {"agree": 3, "disagree": 0}, "on_each_pair's_order": {"agree": 2, "disagree": 0, "too_close_to_tell": 1}, "mean_difference": -0.04, "mean_absolute_difference_as_percent_of_the_mean_size": 0.0, "mean_absolute_difference_in_changes_between_members_as_percent_of_their_mean_size": 0.0}, "PBEsol against r²SCAN": {"on_each_member's_sign": {"agree": 3, "disagree": 0}, "on_each_pair's_order": {"agree": 2, "disagree": 0, "too_close_to_tell": 1}, "mean_difference": 0.07, "mean_absolute_difference_as_percent_of_the_mean_size": 0.0, "mean_absolute_difference_in_changes_between_members_as_percent_of_their_mean_size": 0.0}}}, {"quantity": "C 1s binding energy from the Fermi level, in eV", "methods_and_checks": ["Plane-wave PAW DFT in VASP 6.6.1, as the difference of total energies with and without a core hole, corrected on a surface for the hole's periodic images. Each functional takes the same structure, which r²SCAN+rVV10 in our DFT code relaxed, mostly from a learned potential's proposal. Each element's binding energies are tied to one measured line, so the functionals' agreement on their size shows little, and it's their changes between members that test them. The runs have a frozen core, and on our test molecules r²SCAN's 2p shifts of Al, Si, P and S were on average 6 to 7% larger than all-electron PySCF's, by up to 0.6 eV, and some metals' were off by as large a share or more. A small shift whose initial- and final-state parts nearly cancel can be off by a larger one. A member with unlike atoms of an element gives the sort that its note names. Unless the quantity names an element, that atom can be of another element from one member to the next, as the one that binds comes first. Outside metals each face has its own zero, its vacuum level, so a change of binding energy between faces includes that of their potentials, and spectra wouldn't show it as it stands. Members can differ in their site and coverage, and their own records have the known errors."], "members": [{"member": "SiH(NMe₂)₃", "note": "1s of C in C4H13N2Si, bonded to 3 H and N; its own record has a doubt; its sort is unchecked against measurements. With a hole in every cell the work function is under 2 eV, so the species probably draws too many electrons.", "r²SCAN": 286.86, "RPBE": 286.65, "PBEsol": 286.64}, {"member": "SiMe₂(NMe₂)₂", "note": "1s of C in C4H12NSi, bonded to 3 H and N; its own record has a doubt; its sort is unchecked against measurements. With a hole in every cell the work function is under 2 eV, so the species probably draws too many electrons.", "r²SCAN": 286.49, "RPBE": 286.38, "PBEsol": 286.29}, {"member": "SiMe₃(NMe₂)", "note": "1s of C in C3H9Si, bonded to 3 H and Si; its own record has a doubt; its sort is unchecked against measurements. With a hole in every cell the work function is under 2 eV, so the species probably draws too many electrons.", "r²SCAN": 285.38, "RPBE": 285.28, "PBEsol": 285.22}], "agreement": {"margin": 0.1, "all methods": {"on_each_member's_sign": {"agree": 3, "disagree": 0}, "on_each_pair's_order": {"agree": 3, "disagree": 0}}, "RPBE against r²SCAN": {"on_each_member's_sign": {"agree": 3, "disagree": 0}, "on_each_pair's_order": {"agree": 3, "disagree": 0}, "mean_difference": -0.14, "mean_absolute_difference_as_percent_of_the_mean_size": 0.0, "mean_absolute_difference_in_changes_between_members_as_percent_of_their_mean_size": 7.4}, "PBEsol against r²SCAN": {"on_each_member's_sign": {"agree": 3, "disagree": 0}, "on_each_pair's_order": {"agree": 3, "disagree": 0}, "mean_difference": -0.193, "mean_absolute_difference_as_percent_of_the_mean_size": 0.1, "mean_absolute_difference_in_changes_between_members_as_percent_of_their_mean_size": 4.1}}}, {"quantity": "shift from the substrate's own line, of a surface atom that the species has changed, in eV", "methods_and_checks": ["Plane-wave PAW DFT in VASP 6.6.1, as the difference of total energies with and without a core hole, corrected on a surface for the hole's periodic images. Each functional takes the same structure, which r²SCAN+rVV10 in our DFT code relaxed, mostly from a learned potential's proposal. Each element's binding energies are tied to one measured line, so the functionals' agreement on their size shows little, and it's their changes between members that test them. The runs have a frozen core, and on our test molecules r²SCAN's 2p shifts of Al, Si, P and S were on average 6 to 7% larger than all-electron PySCF's, by up to 0.6 eV, and some metals' were off by as large a share or more. A small shift whose initial- and final-state parts nearly cancel can be off by a larger one. A member with unlike atoms of an element gives the sort that its note names. Unless the quantity names an element, that atom can be of another element from one member to the next, as the one that binds comes first. Outside metals each face has its own zero, its vacuum level, so a change of binding energy between faces includes that of their potentials, and spectra wouldn't show it as it stands. Members can differ in their site and coverage, and their own records have the known errors."], "members": [{"member": "SiH(NMe₂)₃", "note": "2p3/2 of surface Ti bonded to 5 N, and to N of the species; its own record has a doubt; its sort is unchecked against measurements", "r²SCAN": 0.26, "RPBE": 0.2, "PBEsol": 0.2}, {"member": "SiMe₂(NMe₂)₂", "note": "2p3/2 of surface Ti bonded to 5 N, and to N of the species; its own record has a doubt; its sort is unchecked against measurements", "r²SCAN": 0.26, "RPBE": 0.21, "PBEsol": 0.2}, {"member": "SiMe₃(NMe₂)", "note": "2p3/2 of surface Ti bonded to 5 N, and to N of the species; its sort is unchecked against measurements", "r²SCAN": 0.46, "RPBE": 0.38, "PBEsol": 0.35}], "agreement": {"margin": 0.1, "all methods": {"on_each_member's_sign": {"agree": 3, "disagree": 0}, "on_each_pair's_order": {"agree": 2, "disagree": 0, "too_close_to_tell": 1}}, "RPBE against r²SCAN": {"on_each_member's_sign": {"agree": 3, "disagree": 0}, "on_each_pair's_order": {"agree": 2, "disagree": 0, "too_close_to_tell": 1}, "mean_difference": -0.0633, "mean_absolute_difference_as_percent_of_the_mean_size": 19.4, "mean_absolute_difference_in_changes_between_members_as_percent_of_their_mean_size": 15.0}, "PBEsol against r²SCAN": {"on_each_member's_sign": {"agree": 3, "disagree": 0}, "on_each_pair's_order": {"agree": 2, "disagree": 0, "too_close_to_tell": 1}, "mean_difference": -0.0767, "mean_absolute_difference_as_percent_of_the_mean_size": 23.5, "mean_absolute_difference_in_changes_between_members_as_percent_of_their_mean_size": 25.0}}}]}